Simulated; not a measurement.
{"formula": "HfPd4Au2", "space_group": "P1", "property": "plasma frequency and Fermi velocity", "method": {"name": "r²SCAN", "program": "The DFT code and BoltzTraP2 26.3.1", "known_error": "In our tests on 28 metals, its plasma frequencies missed the measured ones by 13% in the median and were mostly too high, most of all in the magnets Fe and FeSn, at 1.7 and 2.6 times the measured."}, "notes": ["BoltzTraP2 interpolated the bands from 3650 irreducible k-points. The sums over the Fermi surface are at 300 K, without spin–orbit coupling. The plasma frequency is Drude's, unscreened. All electrons are taken to have one mean free path λ, which isn't calculated. Correlations that make electrons heavier are left out."], "structure": {"cell": {"a": 5.66, "b": 6.367, "c": 6.97, "alpha": 111.48, "beta": 91.09, "gamma": 102.51}, "sites": [["Hf", "1a", 0, 0, 0], ["Hf", "1a", 0.4052, 0.6987, 0.5784], ["Pd", "1a", 0.0533, 0.2735, 0.44], ["Pd", "1a", 0.1975, 0.8488, 0.295], ["Pd", "1a", 0.2673, 0.1135, 0.7179], ["Pd", "1a", 0.3404, 0.4142, 0.1513], ["Pd", "1a", 0.4877, 0.9865, 0.008], ["Pd", "1a", 0.5461, 0.2866, 0.4438], ["Pd", "1a", 0.7657, 0.1216, 0.722], ["Pd", "1a", 0.91, 0.7027, 0.5841], ["Au", "1a", 0.1282, 0.5594, 0.8683], ["Au", "1a", 0.6273, 0.5549, 0.8664], ["Au", "1a", 0.6994, 0.8544, 0.2993], ["Au", "1a", 0.8389, 0.4088, 0.1576]], "relaxed_in": "r²SCAN", "starting_structure": "a calculated one from the Alexandria database"}, "values": {"plasma_frequency_eV": 3.33, "rms_fermi_velocity_1e5_m_per_s": 4.79, "resistivity_times_mean_free_path_1e-16_ohm_m2": 23.0, "lowest_plasma_frequency_eV": 2.94, "highest_plasma_frequency_eV": 3.63, "resistivity_times_mean_free_path_along_best_axis_1e-16_ohm_m2": 19.6, "resistivity_times_mean_free_path_along_worst_axis_1e-16_ohm_m2": 28.2}, "ground_state": {"method": "r²SCAN", "program": "dft", "energy_above_hull_meV_per_atom": 45, "magnetic_order": "none"}, "notes_on_the_results": {"notes": ["The plasma frequency is 3.63 eV at 5° from the normal to the bc plane, 3.36 at 16° from the normal to the ab plane and 2.94 at 14° from b, with a root mean square of 3.33. On their own k-mesh, these sums have 0.30 states per eV and atom at the Fermi level.", "The resistivity times λ is 19.6 × 10⁻¹⁶ Ω m² at 14° from [111], 22.8 at 16° from [10−1] and 28.2 at 11° from b, with a harmonic mean of 23.0."]}, "run_times": {"this_property": ["r²SCAN single point with band energies, 12 runs (14 atoms, 210 k-points): from 79 s (bands at 660 k-points) to 3.5 min (bands at 730 k-points) on 16 vCPUs, summing to 26 min.", "BoltzTraP2, band interpolation and Boltzmann transport, 3 runs (14 atoms, 5 bands): from 3 s (170 irreducible k-points) to 9 s (1,321 irreducible k-points) on 4 vCPUs (AMD EPYC), summing to 16 s.", "BoltzTraP2, band interpolation and Boltzmann transport (14 atoms, 5 bands, 3,650 irreducible k-points): 21 s on 32 vCPUs (AMD EPYC).", "Together these used 7.0 vCPU-hours."]}}